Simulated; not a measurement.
{"formula": "LaInTe2", "space_group": "R-3m", "property": "spin–orbit splittings at the band edges", "method": {"name": "r²SCAN with spin–orbit coupling", "program": "dft", "known_error": "In our tests on 11 semiconductors with no atom heavier than tellurium, r²SCAN's split-off energies were typically 5% under the measured ones (in Carrier and Wei, arXiv:cond-mat/0403409), while its gaps are usually too narrow, and its spin splittings have had only one test against measurement (Sakano et al., arXiv:1205.3005)."}, "notes": ["The bands, and so the gap, were made self-consistent with spin–orbit coupling, with no atom moved.", "The crystal has an inversion, which with time reversal keeps every level twofold, so no band's spins are split.", "Coordinates of k are in the reciprocal axes of the conventional cell.", "The remaining notes are on the crystal's structure and ground state.", "The crystal lies 113 meV per atom above another structure of this formula, one from Alexandria in space group Amm2."], "caution": "The crystal's structure or ground state is in some doubt; see the notes after the results.", "values": {"r²SCAN_gap_without_the_coupling_eV": 0.52, "r²SCAN_gap_with_the_coupling_eV": 0.48, "valence_top_at": "zone-boundary point k = (0, 0, 1.5)", "conduction_bottom_at": "zone-boundary point k = (0, 0.5, 1)", "valence_spin_splitting_meV": 0, "valence_spin_splitting_coefficient_α_eV_Å": 0, "conduction_spin_splitting_meV": 0, "conduction_spin_splitting_coefficient_α_eV_Å": 0}, "structure": {"cell": {"a": 4.586, "c": 24.047}, "sites": [["La", "3a", 0, 0, 0], ["In", "3b", 0, 0, 0.5], ["Te", "6c", 0, 0, 0.2563]], "relaxed_in": "r²SCAN+rVV10", "starting_structure": "a calculated one from the Alexandria database"}, "ground_state": {"method": "r²SCAN+rVV10", "program": "dft", "energy_above_hull_meV_per_atom": 113, "magnetic_order": "none"}, "notes_on_the_results": {"notes": ["Without the coupling, neither edge is a threefold level that lies clear of the other bands, so no split-off energy is given.", "The remaining notes are on the crystal's structure and ground state.", "In r²SCAN+rVV10, a gap as narrow as this crystal's is often half the real one, or less."]}, "run_times": {"this_property": ["r²SCAN single point, 2 runs (4 atoms): 5 s (64 k-points) and 7 s (256 k-points) on 4 vCPUs (AMD EPYC).", "r²SCAN single point with band energies, 3 runs (4 atoms, 196 k-points): from 7 s (bands at 8 k-points) to 13 s (bands at 98 k-points) on 4 vCPUs (AMD EPYC), summing to 27 s.", "r²SCAN+SOC single point with band energies (4 atoms, 108 k-points, with a search for the band edges over many further k-points): 6 s on 16 vCPUs (AMD EPYC).", "Together these used 4.2 vCPU-minutes."]}}